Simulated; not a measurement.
{"material": "amorphous SiO₂/largely crystalline HfO₂ with an oxide layer of 50% Ga and 50% Li", "family": "dipole layers between amorphous silica and largely crystalline hafnia", "design": {"dopant": "Li", "codopant": "Ga", "share": 50}, "added_cations_1e14_per_cm2": {"Ga": 3.63, "Li": 3.63}, "method": "Learned potentials made this structure. NEP89 quenched the two films, and PET-MAD relaxed them, and then, with every mass set to 25 u, melted the middle of the stack at 5000 K, held it at 3200 K for 4.5 ps, cooled it to 1400 K in 9 ps and then to 100 K, and relaxed it. r²SCAN at 500 eV (PAW, Γ point, dipole correction) then relaxed it for up to 12 steps, towards 0.12 eV/Å. Atoms tagged 0 stayed where the potentials put them, and those tagged 2 moved as one body. The undoped stacks' and crystalline oxides' values were calculated beforehand in the DFT code, with the same PAW files. A threshold shift is the vacuum step of a blank, which is the same stack with a layer of HfO₂, less this stack's.", "check_against_measurements": "This method missed its check: for six elements, differences between mean shifts were 0.32 V off, where 0.25 was allowed and predicting no change gives 0.44. That supports a large change's direction, and not its size. The other quantities are unchecked. No measured shift was compared for Ga. No measured shift was compared for Li.", "limits": "There is no silicon channel, gate metal or fixed charge, and the layer was put at the interface by hand. The potentials have no explicit long-range electrostatics. PET-MAD's energies favour large dipoles more than r²SCAN's do, so it probably exaggerates differences between layers. The slab's free faces can set its gap. The melt's height is fixed by an assumed volume for each oxide, which the added thickness mostly repeats.", "note": "This is one small glass. Its step scatters from glass to glass by 0.6 to 1.2 V, depending on the layer, so only the mean of many is a prediction. A state's shares are as the DFT code divides it among the atoms, and another division would give other shares.", "zero_of_the_shifts": "The blank only adds HfO₂ to HfO₂, which should shift nothing, yet its vacuum step lies 0.26 ± 0.05 V from that of the stack with no layer, for an unknown cause. So the zero of these shifts is unsure by about that much, and those from the blank were mostly more negative than the measured ones.", "threshold_shift_of_all_cells_V": {"mean": -0.603, "standard_error": 0.082, "cells": 127, "mean_from_the_stack_with_no_layer": -0.336}, "r2SCAN": {"vacuum_step_hafnia_less_silica_eV": -1.845, "slab_gap_eV": 4.283, "highest_filled_state_shares": {"O": 0.94, "Si": 0.01, "Hf": 0.01, "Ga": 0.03, "Li": 0.01}, "lowest_empty_state_shares": {"O": 0.39, "Si": 0.0, "Hf": 0.61, "Ga": 0.0, "Li": 0.0}, "threshold_shift_V": 0.143, "largest_force_left_eV_per_angstrom": 0.109, "dopants": {"Ga": {"effective_coordination_number": 3.87, "oxygen_bond_angstrom": 1.837, "share_of_its_oxygens_on_Si": 0.46, "share_of_its_oxygens_on_Hf": 0.54}, "Li": {"effective_coordination_number": 3.07, "oxygen_bond_angstrom": 1.966, "share_of_its_oxygens_on_Si": 0.36, "share_of_its_oxygens_on_Hf": 0.71}}, "Si_O_Si_bridges": 43, "oxygens_on_one_Si": 11, "O_O_bonds": 0}, "structure_from_the_learned_potentials": {"cell_angstrom": [10.5, 10.5, 28.0], "elements": "O O O O O Si Si Si Si O Si Si O O O O O O O O Si Si O O Si Si O O O O Si O O Si Si O O Si O O Si Si Si Si O Si O O O O O O Si Si O O O Si O O O O O Si O O O O O Si O O Hf O Hf Hf Hf Hf O O O O O O O O O O O Hf O O O O O O O O O O O O O O Hf Hf Hf O O O O O Hf Hf Hf O O O O O Hf Hf Hf Hf Hf Hf O Hf O Hf Hf O O O O O Hf Hf O O Hf O O O Ga O O Ga O Li O O Ga O Li O O Ga Li Li", "tags": "0110100111100100111001010110001111000011111110111000011100000000001110012211112111212112212221211212122112122121212112121221222211221111212221121111111111111111", "positions_angstrom": [[1.5, 6.109, 8.664], [9.667, 1.854, 12.098], [0.45, 10.169, 11.605], [9.453, 1.032, 5.337], [10.452, 8.184, 12.965], [4.208, 8.184, 6.342], [9.647, 2.476, 6.132], [9.234, 5.118, 10.969], [0.77, 8.552, 11.616], [3.57, 9.47, 10.291], [6.915, 3.953, 9.535], [3.072, 6.487, 8.531], [7.533, 4.379, 8.034], [8.737, 6.071, 12.137], [8.498, 3.562, 5.719], [2.8, 2.696, 7.656], [2.237, 1.805, 9.913], [1.653, 2.634, 12.402], [4.914, 5.909, 12.464], [9.347, 2.106, 7.695], [7.524, 4.675, 6.447], [0.096, 3.14, 12.495], [7.769, 8.031, 7.776], [3.433, 4.092, 10.997], [6.704, 9.218, 7.806], [0.128, 6.866, 9.006], [6.216, 1.296, 13.011], [3.265, 4.152, 5.572], [8.193, 6.123, 6.063], [9.105, 8.671, 5.536], [2.793, 2.597, 11.24], [4.065, 1.687, 11.664], [9.158, 0.538, 9.837], [5.7, 1.94, 11.465], [9.963, 10.041, 5.849], [0.976, 9.902, 5.329], [5.645, 8.907, 6.621], [2.952, 1.328, 8.521], [5.93, 0.254, 10.967], [3.125, 1.013, 14.364], [4.914, 4.723, 11.384], [3.684, 8.099, 11.168], [9.49, 0.42, 11.4], [1.951, 1.258, 15.423], [9.509, 5.907, 9.596], [2.338, 2.895, 6.1], [5.731, 3.501, 12.133], [3.631, 6.863, 10.073], [5.767, 5.02, 10.007], [3.351, 7.867, 7.696], [0.69, 3.065, 5.968], [9.98, 10.101, 7.471], [4.397, 5.188, 6.21], [4.941, 10.149, 9.814], [5.882, 9.021, 9.171], [2.335, 0.813, 16.955], [5.934, 4.643, 6.007], [2.359, 10.478, 5.944], [3.961, 5.355, 7.779], [3.424, 9.337, 5.522], [2.252, 0.192, 7.577], [2.692, 1.472, 5.35], [4.458, 0.77, 8.785], [8.807, 7.499, 6.669], [10.143, 7.243, 7.532], [4.354, 6.725, 5.596], [0.375, 8.013, 10.14], [8.15, 4.01, 10.565], [6.289, 2.469, 9.94], [9.003, 0.622, 8.252], [7.481, 0.161, 7.823], [0.073, 4.304, 11.365], [3.985, 4.885, 22.242], [5.135, 3.134, 22.667], [8.149, 8.208, 18.571], [5.567, 2.926, 17.173], [0.171, 6.824, 16.926], [6.47, 9.672, 12.818], [10.385, 3.144, 22.671], [1.581, 9.861, 18.995], [7.244, 5.084, 14.312], [1.475, 3.227, 18.955], [2.693, 3.142, 22.617], [1.246, 2.685, 15.646], [5.456, 4.886, 20.853], [9.283, 3.282, 18.863], [9.109, 4.265, 16.629], [5.455, 8.387, 20.85], [10.382, 10.143, 22.666], [5.984, 10.214, 16.998], [7.94, 10.141, 22.616], [7.982, 8.391, 20.659], [5.456, 1.389, 20.848], [7.21, 10.121, 18.865], [2.69, 10.139, 22.613], [7.224, 1.41, 16.876], [2.284, 8.119, 12.002], [2.734, 1.394, 20.658], [1.682, 8.21, 16.806], [2.733, 8.393, 20.654], [6.772, 3.073, 18.97], [5.132, 10.138, 22.663], [5.13, 6.636, 22.665], [9.269, 6.434, 18.332], [5.552, 6.789, 17.146], [1.321, 10.144, 21.14], [0.684, 10.12, 17.183], [7.984, 4.89, 20.661], [10.381, 6.64, 22.667], [4.834, 1.1, 17.746], [7.938, 6.644, 22.616], [9.692, 8.734, 17.399], [6.574, 3.138, 21.141], [8.24, 1.551, 18.587], [1.324, 3.144, 21.142], [0.772, 0.112, 15.171], [6.812, 6.658, 19.016], [7.985, 1.393, 20.66], [9.998, 1.192, 17.63], [7.942, 3.141, 22.618], [2.603, 4.918, 18.554], [3.983, 8.387, 22.239], [9.233, 8.39, 22.244], [8.004, 4.82, 18.455], [6.57, 6.637, 21.142], [9.236, 4.89, 22.245], [2.689, 6.642, 22.609], [3.988, 1.387, 22.242], [1.483, 6.747, 19.006], [0.257, 3.195, 17.307], [6.572, 10.139, 21.141], [0.205, 8.393, 20.854], [1.207, 5.088, 17.042], [6.435, 4.926, 17.129], [3.958, 6.48, 18.331], [4.464, 8.814, 17.392], [9.237, 1.393, 22.245], [2.837, 8.27, 18.527], [0.206, 1.396, 20.854], [2.734, 4.888, 20.656], [1.319, 6.642, 21.138], [6.97, 8.284, 16.963], [9.97, 3.719, 13.848], [0.204, 4.892, 20.852], [6.059, 6.397, 13.814], [5.631, 10.109, 14.886], [9.668, 6.564, 15.124], [4.888, 1.322, 14.365], [3.905, 3.699, 17.812], [6.483, 3.478, 13.832], [5.025, 6.923, 15.258], [7.265, 7.92, 13.613], [8.994, 7.254, 13.463], [4.95, 8.494, 12.156], [0.13, 9.978, 13.643], [5.353, 2.829, 15.222], [8.357, 10.075, 12.208], [8.933, 4.789, 14.865], [3.104, 1.554, 18.577], [4.142, 8.624, 15.175]]}, "structure_after_r2SCAN": {"cell_angstrom": [10.5, 10.5, 28.0], "elements": "O O O O O Si Si Si Si O Si Si O O O O O O O O Si Si O O Si Si O O O O Si O O Si Si O O Si O O Si Si Si Si O Si O O O O O O Si Si O O O Si O O O O O Si O O O O O Si O O Hf O Hf Hf Hf Hf O O O O O O O O O O O Hf O O O O O O O O O O O O O O Hf Hf Hf O O O O O Hf Hf Hf O O O O O Hf Hf Hf Hf Hf Hf O Hf O Hf Hf O O O O O Hf Hf O O Hf O O O Ga O O Ga O Li O O Ga O Li O O Ga Li Li", "tags": "0110100111100100111001010110001111000011111110111000011100000000001110012211112111212112212221211212122112122121212112121221222211221111212221121111111111111111", "positions_angstrom": [[1.5, 6.109, 8.664], [9.738, 1.754, 12.119], [0.497, 10.086, 11.6], [9.453, 1.032, 5.337], [10.454, 8.057, 12.922], [4.208, 8.184, 6.342], [9.647, 2.476, 6.132], [9.328, 4.947, 10.898], [0.798, 8.47, 11.607], [3.565, 9.426, 10.292], [6.965, 3.86, 9.504], [3.072, 6.487, 8.531], [7.533, 4.379, 8.034], [8.838, 5.829, 12.125], [8.498, 3.562, 5.719], [2.8, 2.696, 7.656], [2.23, 1.747, 9.914], [1.762, 2.517, 12.411], [4.957, 5.79, 12.396], [9.347, 2.106, 7.695], [7.524, 4.675, 6.447], [0.216, 3.021, 12.446], [7.769, 8.031, 7.776], [3.482, 3.986, 10.957], [6.704, 9.218, 7.806], [0.119, 6.832, 8.996], [6.303, 1.158, 12.948], [3.265, 4.152, 5.572], [8.193, 6.123, 6.063], [9.105, 8.671, 5.536], [2.86, 2.495, 11.223], [4.136, 1.575, 11.602], [9.185, 0.516, 9.832], [5.775, 1.825, 11.409], [9.963, 10.041, 5.849], [0.976, 9.902, 5.329], [5.645, 8.907, 6.621], [2.952, 1.328, 8.521], [5.983, 0.146, 10.907], [3.176, 0.605, 14.134], [4.961, 4.597, 11.338], [3.695, 8.04, 11.144], [9.552, 0.345, 11.376], [2.03, 0.83, 15.227], [9.544, 5.817, 9.567], [2.338, 2.895, 6.1], [5.781, 3.378, 12.089], [3.656, 6.814, 10.055], [5.821, 4.918, 9.984], [3.351, 7.867, 7.696], [0.69, 3.065, 5.968], [9.98, 10.101, 7.471], [4.397, 5.188, 6.21], [4.922, 10.105, 9.784], [5.846, 8.967, 9.136], [2.497, 0.36, 16.728], [5.934, 4.643, 6.007], [2.359, 10.478, 5.944], [3.961, 5.355, 7.779], [3.424, 9.337, 5.522], [2.252, 0.192, 7.577], [2.692, 1.472, 5.35], [4.458, 0.77, 8.785], [8.807, 7.499, 6.669], [10.143, 7.243, 7.532], [4.354, 6.725, 5.596], [0.347, 7.968, 10.137], [8.225, 3.861, 10.5], [6.353, 2.367, 9.893], [9.003, 0.622, 8.252], [7.481, 0.161, 7.823], [0.173, 4.121, 11.252], [4.137, 4.451, 22.064], [5.287, 2.7, 22.489], [8.271, 7.796, 18.391], [5.673, 2.525, 17.05], [0.317, 6.439, 16.815], [6.535, 9.515, 12.732], [10.537, 2.71, 22.493], [1.741, 9.466, 18.825], [7.286, 4.856, 14.233], [1.57, 2.809, 18.768], [2.845, 2.708, 22.44], [1.331, 2.252, 15.485], [5.608, 4.451, 20.675], [9.4, 2.869, 18.68], [9.177, 3.899, 16.474], [5.606, 7.953, 20.673], [10.534, 9.709, 22.488], [6.117, 9.82, 16.834], [8.092, 9.707, 22.439], [8.134, 7.957, 20.481], [5.608, 0.954, 20.67], [7.339, 9.708, 18.698], [2.842, 9.704, 22.436], [7.352, 1.018, 16.692], [2.304, 8.016, 11.985], [2.886, 0.96, 20.481], [1.834, 7.81, 16.646], [2.884, 7.958, 20.476], [6.909, 2.651, 18.81], [5.284, 9.703, 22.486], [5.282, 6.201, 22.488], [9.386, 6.024, 18.181], [5.672, 6.401, 16.981], [1.472, 9.709, 20.963], [0.822, 9.719, 17.021], [8.135, 4.455, 20.484], [10.533, 6.206, 22.489], [4.976, 0.684, 17.606], [8.09, 6.21, 22.439], [9.852, 8.334, 17.297], [6.726, 2.704, 20.964], [8.37, 1.132, 18.408], [1.476, 2.71, 20.965], [0.83, -0.29, 15.02], [6.93, 6.254, 18.846], [8.137, 0.959, 20.482], [10.124, 0.777, 17.473], [8.094, 2.707, 22.44], [2.706, 4.491, 18.378], [4.135, 7.952, 22.062], [9.385, 7.956, 22.067], [8.118, 4.413, 18.281], [6.722, 6.203, 20.964], [9.388, 4.456, 22.068], [2.841, 6.208, 22.432], [4.14, 0.953, 22.064], [1.597, 6.334, 18.834], [0.345, 2.813, 17.119], [6.723, 9.705, 20.963], [0.356, 7.958, 20.677], [1.32, 4.673, 16.867], [6.524, 4.52, 16.99], [4.051, 6.051, 18.111], [4.623, 8.417, 17.288], [9.389, 0.958, 22.068], [2.974, 7.855, 18.357], [0.358, 0.962, 20.677], [2.886, 4.453, 20.479], [1.471, 6.207, 20.96], [7.117, 7.882, 16.776], [10.176, 3.637, 13.806], [0.356, 4.457, 20.675], [6.162, 6.207, 13.689], [5.706, 9.842, 14.738], [9.731, 6.311, 15.06], [4.899, 1.051, 14.219], [4.025, 3.235, 17.762], [6.48, 3.244, 13.804], [5.1, 6.638, 15.132], [7.337, 7.728, 13.483], [9.07, 7.044, 13.412], [4.976, 8.391, 12.116], [-0.159, 9.835, 13.58], [5.325, 2.531, 15.123], [8.447, 9.976, 12.196], [8.979, 4.564, 14.76], [3.221, 1.142, 18.371], [4.166, 8.293, 15.047]]}, "run_times": ["melt and quench of 2 cells with the learned potential PET-MAD, 64 runs (160 atoms): 3,092 to 6,317 s each on 4 vCPUs (AMD EPYC, Intel Xeon).", "r²SCAN relaxation, 128 runs (160 atoms): 94 to 675 s each on 16 vCPUs (AMD EPYC, Intel Xeon).", "HSE06 single point, 4 runs (160 atoms): 408 to 799 s each on 16 vCPUs (AMD EPYC, Intel Xeon)."]}